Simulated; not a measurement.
{"film": "amorphous In₂O₃", "defect": "one or two trapped holes", "series": "Trapped holes in amorphous In₂O₃, from site to site", "method": "Plane-wave PAW DFT in our DFT code, at the one k-point (¼, ¼, ¼) and at the film's own fixed lattice. r²SCAN found the structures, with the middle of a smooth cutoff at 330 eV in the searches and then at 540 eV. HSE06, DD-PBE0 and HISS are single points at those structures, at 510 eV. DD-PBE0 has 1/ε∞ = 0.243 of exact exchange, by the film's calculated ε∞, and HISS is a double range-separated hybrid. An even number of electrons was relaxed without spin, and then tested for a lower magnetic state in r²SCAN, but not in the hybrids. \"HSE06, relaxed\" is no single point, but has each structure converged again in HSE06. At each charge DFT relaxed starting structures about the site. Where a first round of those gave a form of the wanted sort, with an even number of electrons, a learned potential proposed more. The lowest form of that sort was taken, which needn't be the lowest in the cell. Where hops were searched, it then settled, step by step, into any lower minimum that it reaches with its charge kept, either over less than 0.2 eV or, if that minimum is no hop away, by a way no higher than its lowest hop. The film wasn't annealed about it. No atom comes or goes, and charge 0 is the perfect film. At +2 two O are bonded, as a peroxide. The first starts lay within about 3.5 Å of the chosen O, and were followed wherever they relaxed to. At +1 one hole is trapped, within 4.2 Å of the chosen O, and may lie on other atoms. A single hole counts as trapped if two atoms have at least 0.45 of its spin in r²SCAN, by Hirshfeld's moments. r²SCAN tends to spread a hole, and to distort the film too little about it. It may find none where a hybrid would, and the hybrids' single points may bind one too weakly. That, or a missed form, would make the correlation energy U too low. So a hole was also relaxed in HSE06 directly, with the metals pushed back from one O near the defect, and the spin set there. It began from r²SCAN's lowest minimum, or from the form with no hole, and r²SCAN's starts may include its result. In \"HSE06, relaxed\", levels and comparisons between sites take the lower of the two forms, unless that hole went over 4.2 Å away. Where it's over 0.1 eV the lower, those comparisons leave out the other methods' values that involve this charge, as a film's means always do. They leave out those values in every method where HSE06's hole didn't stay at the defect, and r²SCAN's lies over 0.2 eV above one that spread or went elsewhere. A formation energy has the Fermi level at the same method's conduction edge and has Kumagai and Oba's correction for a charge's images. A level (q/q′) is the Fermi level at which those charges' lowest forms tie. Unless they say otherwise, levels are counted from the same method's conduction edge in the perfect cell, with its atoms at rest, so a positive one is in the band. The valence edge is that cell's highest filled level, and a level under it means that the holes would rather be in the band. Two charges' forms may lie at different places, and what is calculated from both then includes the energy of that move. The edges are from a 2×2×2 mesh through Γ. Electrons that spread over more than a quarter of the atoms are the band's, and give no value. Atoms' charges and spins, lengths and harmonic wavenumbers are r²SCAN's, the last with all but the defect's own atoms held. A free energy adds the ideal gases, those atoms' modes and an O₂'s spin states, less the chosen O's three modes for each O of the film that those atoms include or replace, and no other change in the film's vibrations or edges. To see whether the glass itself had relaxed, each of r²SCAN's forms was undone and relaxed, which can miss a gain. A form one hop away wasn't, and may include one. It's the end of a hop that was recorded, and others may end lower. In, Ga and Zn count as bonded to O, F or N within 2.65, 2.35 and 2.5 Å, and to Cl within 0.35 more. Two anions are bonded within 2.1 Å, or 2.3 with Cl. A metal's count of O leaves out an added O₂. Its bond to O is broken or made if it passes that length by 0.15 Å on both sides. Coordinates are in Å from the middle of the defect's anions, or from the O that has most of a lone hole, as are a form's distances to the chosen site and to other forms. The film's change leaves out any atom that is added or taken out, with its bonds.", "film's_making": "The film is modelled by 7 cubic, periodic and stoichiometric cells of 180 atoms, with no surface and no hydrogen of their own. A learned potential cooled each from a melt, at 30 K/ps from 1,900 to 700 K, at no pressure. Most compositions were cooled more slowly, but those like this one then tend to crystallise. 5 more of this film's cells were dropped for beginning to crystallise. r²SCAN relaxed the cells to zero pressure, though a cube keeps a shear stress of about 1 GPa, and aged them: it put a vacancy (neutral, and +2) or a proton at each O, or a hydride beside each metal atom, relaxed, undid that and relaxed again, and kept any form that was over 0.04 eV lower with no O–O or metal–metal bond. A wider search can still find lower ones. A sputtered or ALD film isn't made so, and its structure may differ.", "known_errors": "At 30 sites of ten such defects in three compositions, r²SCAN's search was repeated with up to twice the starts and other random shakes. Of their 55 forms, 51 kept their energy within 0.05 eV. The other four differed by 0.3 to 0.5 eV (20 to 35% of r²SCAN's mean gap), two each way, so a search can miss a lower form. In cells four times as large, relaxed again in r²SCAN at the lower cutoff and with no new search, 55 formation energies moved by 0.13 eV, and 39 levels by 0.12 (root mean squares; both about 9% of that gap). Those of charged added O, of two holes and of two trapped electrons moved by up to 0.5. One lone hole spread further there. At the same structures, 16 r²SCAN levels differed in VASP by 0.04 eV, and 47 formation energies by 0.08 (root mean squares; 3 and 6% of that gap). From each method's conduction edge, 27 two-electron levels of added O, and of N, F or Cl in an O's place, lay on average 0.60 eV higher in r²SCAN than in the RPA with G₀W₀'s edge, and 0.42 higher in HSE06 (20 and 14% of G₀W₀'s gap). DD-PBE0's and HISS's differed from the RPA's by 2 and 4% of it (root mean squares).", "lab_check": "No energy or level of this defect in an amorphous film was compared with a measurement, so those and their trends with composition are unchecked. We found no sound measured energy of a peroxide of In, Ga or Zn. In crystals, the enthalpies of making Li₂O₂, SrO₂ and BaO₂ from their metals' oxides and O₂ were compared with measured ones, at 298 K and with r²SCAN's harmonic modes. HSE06's were too high by 0.29 eV for each added O (a root mean square; 49% of their size), which misses our bar of 0.2 eV, DD-PBE0's by 49%, HISS's by 41% and r²SCAN's by 27%. HSE06's changes between metals were off by 17% of the measured changes, within our bar of 50%. In crystalline β-Ga₂O₃ a spin resonance is put down to a hole that traps itself on one O, though that is disputed. r²SCAN's search found none there, which is a miss. HSE06's direct relaxation was added after that, and so doesn't count, but traps one, with its level 0.14 eV (3% of the gap) over the valence edge. HSE06's gap of amorphous InGaZnO₄ is 21% under measured ones, and DD-PBE0's and HISS's are 8 to 9% over.", "cell": {"atoms": "In72 O108", "side_Å": 13.55, "film's_density_g/cm³": 6.77}, "site": "cell 2, site 128, an O that was chosen for having the largest share of its cell's highest filled level in r²SCAN", "that_O_in_the_perfect_film": {"its_metals_(and_how_many_O_each_has)": "In at 2.03 Å (5 O), In at 2.07 Å (6 O), In at 2.07 Å (6 O)", "Bader_charge_e": -1.27, "electron's_potential_energy_over_the_mean_at_O_eV": 0.4, "atoms_within_3.5_Å_of_it_xyz": "O 0.00 0.00 0.00; In -0.60 -0.73 1.79; In 1.93 -0.53 -0.54; In -1.31 1.01 -1.25; O 0.65 -1.53 -2.26; O 0.19 0.96 2.72; O -1.12 -2.67 0.37; O 0.39 1.27 -2.69; O -0.37 2.97 -0.56; O 2.83 -0.04 1.44; O 2.72 1.41 -0.86; O -2.95 1.21 0.05; O -2.23 -0.89 -2.13; O 0.82 -2.16 2.39; In -1.06 -2.66 -1.91"}, "cell's_gap_eV": {"r²SCAN": 1.09, "HSE06": 2.04, "DD-PBE0": 2.66, "HISS": 2.96, "HSE06, relaxed": 2.1}, "calculated_static_permittivity_in_the_correction": 15.9, "charges": [{"charge": "+2", "starting_structures": "49", "it_is": "a peroxide ion", "bonds": ["O–O at 1.513 Å"], "its_anions": [{"atom": "O", "its_metals_(and_how_many_O_each_has)": "In at 2.18 Å (6 O), In at 2.31 Å (6 O), In at 2.44 Å (6 O)", "Bader_charge_e": -0.73}, {"atom": "O", "its_metals_(and_how_many_O_each_has)": "In at 2.25 Å (6 O), In at 2.26 Å (6 O), In at 2.51 Å (6 O)", "Bader_charge_e": -0.75}], "from_the_chosen_site_Å": 3.41, "film's_change": {"furthest_move": "O by 2.92 Å", "move_over_0.5_Å": "5 O and 1 In", "bonds_broken": "9 In–O", "bonds_made": "6 In–O"}, "atoms_within_3.5_Å_xyz": "O 0.66 0.25 0.27; O -0.66 -0.25 -0.27; In -0.55 -1.26 1.75; In -0.28 2.11 1.26; In 2.13 -0.17 -1.29; O -1.16 0.59 2.43; In -0.99 -2.25 -1.26; O 1.10 -2.00 -2.03; O 1.12 1.37 -2.54; In -3.04 0.55 -0.35; O -0.71 -3.06 0.71; O -2.22 2.42 0.24; O -2.85 -1.59 -0.59", "its_own_atoms'_wavenumbers_cm⁻¹": [815, 454, 365, 297, 242, 196], "formation_energy_eV": {"r²SCAN": 1.73, "HSE06": 2.09, "DD-PBE0": 2.64, "HISS": 3.2, "HSE06, relaxed": 2.12}, "of_which_the_images'_correction_in_r²SCAN_eV": 0.29}, {"charge": "+1", "starting_structures": "11, of which 2 trapped their charge on other atoms", "atoms_with_at_least_0.1_of_the_hole's_spin": [{"atom": "O", "its_metals_(and_how_many_O_each_has)": "In at 2.12 Å (6 O), In at 2.23 Å (6 O), In at 2.34 Å (6 O), In at 2.60 Å (6 O)", "Bader_charge_e": -1.03, "spin": 0.47}, {"atom": "O", "its_metals_(and_how_many_O_each_has)": "In at 2.09 Å (5 O), In at 2.11 Å (6 O), In at 2.13 Å (6 O)", "Bader_charge_e": -1.07, "spin": 0.37, "from_the_first_Å": 2.41}], "from_the_chosen_site_Å": 2.57, "film's_change": {"furthest_move": "O by 0.25 Å"}, "atoms_within_3.5_Å_xyz": "O 0.00 0.00 0.00; In -1.71 -1.24 0.15; In 1.50 -1.63 -0.21; In 1.51 0.96 1.51; O -0.52 1.36 1.93; O 2.44 0.33 -0.47; In 1.12 1.49 -1.81; O -0.17 2.73 -0.68; O -0.03 -2.78 0.65; O -2.80 0.57 -0.09; O 1.86 -1.13 2.02; O 1.06 -2.08 -2.16; In -1.89 2.47 0.73; O -1.71 -1.20 2.44; O -2.07 -1.27 -2.15; In 0.13 -2.11 2.71; O 0.27 0.53 -3.39", "formation_energy_eV": {"r²SCAN": 1.1, "HSE06": 1.49, "DD-PBE0": 1.77, "HISS": 2.1, "HSE06, relaxed": 1.51}, "of_which_the_images'_correction_in_r²SCAN_eV": 0.09, "the_hole_as_it_relaxed_in_HSE06_directly,_with_that_method's_lengths_and_spins": {"atoms_with_at_least_0.1_of_the_hole's_spin": [{"atom": "O", "its_metals_(and_how_many_O_each_has)": "In at 2.11 Å (6 O), In at 2.27 Å (6 O), In at 2.35 Å (6 O)", "spin": 0.61}, {"atom": "O", "its_metals_(and_how_many_O_each_has)": "In at 2.08 Å (5 O), In at 2.09 Å (6 O), In at 2.12 Å (6 O)", "spin": 0.29, "from_the_first_Å": 2.33}], "from_the_chosen_site_Å": 2.53, "from_the_other_charges'_forms_Å": {"+2": 4.9}, "film's_change": {"furthest_move": "O by 0.30 Å"}, "formation_energy_eV": {"HSE06, relaxed": 1.51}}}], "between_the_charges'_forms_in_r²SCAN_Å": {"+2 and +1": 5.0}, "levels_from_the_conduction_edge_eV": {"(+2/0)": {"r²SCAN": -0.86, "HSE06": -1.05, "DD-PBE0": -1.32, "HISS": -1.6, "HSE06, relaxed": -1.06}, "(+2/+1)": {"r²SCAN": -0.63, "HSE06": -0.6, "DD-PBE0": -0.87, "HISS": -1.1, "HSE06, relaxed": -0.62}, "(+1/0)": {"r²SCAN": -1.1, "HSE06": -1.49, "DD-PBE0": -1.77, "HISS": -2.1, "HSE06, relaxed": -1.51}}, "those_levels_over_the_valence_edge_eV": {"(+2/0)": {"r²SCAN": 0.23, "HSE06": 0.99, "DD-PBE0": 1.34, "HISS": 1.36, "HSE06, relaxed": 1.04}, "(+2/+1)": {"r²SCAN": 0.46, "HSE06": 1.44, "DD-PBE0": 1.79, "HISS": 1.86, "HSE06, relaxed": 1.48}, "(+1/0)": {"r²SCAN": -0.01, "HSE06": 0.55, "DD-PBE0": 0.89, "HISS": 0.86, "HSE06, relaxed": 0.6}}, "correlation_energy_U,_the_second_electron's_level_less_the_first's_eV": {"r²SCAN": -0.46, "HSE06": -0.9, "DD-PBE0": -0.9, "HISS": -1.0, "HSE06, relaxed": -0.89}, "notes": ["In r²SCAN the level (+1/0) is under the valence edge, so that charge's holes would rather be in the band."], "note_on_the_runs": "A run of rough relaxations has up to four, with the time of all and the steps of the longest.", "run_times": ["rough r²SCAN relaxations of a search, in our DFT code, 32 runs (180 atoms): 163 to 3,713 s each on 4 vCPUs (AMD EPYC, Intel Xeon).", "relaxations with a learned potential, and not DFT (180 atoms): 10 s on one shared H100.", "r²SCAN relaxation and single point, in our DFT code, 3 runs (180 atoms): 180 to 945 s each on 8 vCPUs (AMD EPYC, Intel Xeon).", "single points in HSE06, DD-PBE0, HISS, with the search for lower states, in our DFT code, 2 runs (180 atoms): 48 to 138 s each on one H100.", "HSE06 relaxation and single point, in our DFT code, 3 runs (180 atoms): 24 to 84 s each on one H100.", "r²SCAN force constants by finite differences, in our DFT code, 2 runs (180 atoms): 513 to 1,125 s each on 8 vCPUs (Intel Xeon).", "rough r²SCAN relaxations of a search, in our DFT code (180 atoms): 54 s on 8 vCPUs (AMD EPYC).", "single points in HSE06, DD-PBE0, HISS, with the search for lower states, in our DFT code (180 atoms): 42 s on one H200.", "HSE06 relaxation and single point, in our DFT code (180 atoms): 24 s on one H200.", "single points in r²SCAN, HSE06, DD-PBE0, HISS, with the search for lower states, in our DFT code (180 atoms): 145 s on one H200.", "single points in HSE06, with the search for lower states, in our DFT code (180 atoms): 43 s on one H200."]}